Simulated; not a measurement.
{"formula": "NiPu2HfS5", "space_group": "Cmc2_1", "property": "relaxed structure and formation energy", "method": {"name": "r²SCAN", "program": "dft", "known_error": "On compounds of Pa to Cm in our tests, with or without rVV10, it missed over 50 measured formation enthalpies by 0.07 to 0.08 eV per atom and 147 volumes by 2.2% on average."}, "notes": ["A learned potential took the relaxation's first steps, and DFT finished it. No distortion of lower symmetry was looked for, except any that an order of spins or orbitals brings, so the crystal may be unstable against one.", "The values with spin–orbit coupling rest on a further run, with no atom moved and the spins started along c. All the others leave it out. With Pa to Cm we haven't tested the coupling's effect on the formation energy against measurement, and it can differ much between functionals and between programs.", "The hull is built from a list of measured and predicted phases of these elements, in the same method. Most of those were relaxed by a learned potential and then loosely by DFT, which in a few left the potential's cell as it was.", "In our tests the cohesive energies of 22 transition metals missed by 0.4 eV per atom on average, and a compound carries its elements' errors in proportion.", "In our tests the cohesive energies of Th to Cm missed by up to 1 eV per atom.", "The density takes Pu's mass number as 244.", "A label such as Pu1 counts that element's sites, in the structure's order.", "Our list of phases has no other structure of this formula, so none was compared.", "A partly filled 5f shell has several states in r²SCAN, and a calculation can end in one that is up to 0.1 eV per atom above the lowest, with another gap and another ranking of the magnetic orders. In our tests, r²SCAN's volumes for metals with moments on plutonium ran from 6% too small to 10% too large.", "The moments on plutonium are the spins alone, without the orbital moment, which opposes the spin and is usually as large or larger. The real moments on plutonium, and their order, may be quite different, and in many such metals they vanish. With five 5f electrons plutonium's real moment is about 1 μB at most, and with six it is zero, so a larger spin here doesn't mean a larger real moment.", "Plutonium has no stable isotope, so this crystal is radioactive.", "r²SCAN can give a metal moments that are too large, or that the real one lacks, and can choose the wrong order."], "caution": "Some of these results are doubtful; see the notes after them.", "structure": {"cell": {"a": 3.726, "b": 16.196, "c": 11.588}, "sites": [["Ni", "4a", 0, 0.0638, 0], ["Pu", "4a", 0, 0.3789, 0.2782], ["Pu", "4a", 0, 0.394, 0.9263], ["Hf", "4a", 0, 0.3235, 0.5993], ["S", "4a", 0, 0.0003, 0.8328], ["S", "4a", 0, 0.1612, 0.5992], ["S", "4a", 0, 0.1943, 0.2551], ["S", "4a", 0, 0.1949, 0.9464], ["S", "4a", 0, 0.4762, 0.5985]], "relaxed_in": "r²SCAN", "before_relaxation": {"source": "a calculated one from the Alexandria database", "space_group": "Cmc2_1", "cell": {"a": 3.693, "b": 16.075, "c": 11.525}, "sites": [["Ni", "4a", 0, 0.0611, 0], ["Pu", "4a", 0, 0.3782, 0.2758], ["Pu", "4a", 0, 0.3923, 0.923], ["Hf", "4a", 0, 0.322, 0.5986], ["S", "4a", 0, 0.0006, 0.8296], ["S", "4a", 0, 0.1597, 0.5965], ["S", "4a", 0, 0.1934, 0.256], ["S", "4a", 0, 0.194, 0.9423], ["S", "4a", 0, 0.4786, 0.5989]]}}, "values": {"formation_energy_eV_per_atom": -1.801, "energy_above_hull_meV_per_atom": 10, "cohesive_energy_eV_per_atom": 5.39, "band_gap_eV": 0.0, "states_at_fermi_level_per_eV_per_atom": 0.09, "unenhanced_sommerfeld_coefficient_mJ_per_K2_per_mol_of_atoms": 0.21, "density_g_per_cm3": 8.41, "volume_Å3_per_atom": 19.43, "magnetic_order": "ferrimagnetic", "kind_of_order_is_decided_in_this_method": false, "net_moment_μB_per_formula_unit": 10.0, "formation_energy_with_spin_orbit_eV_per_atom": -1.775, "band_gap_with_spin_orbit_eV": 0.0, "states_at_fermi_level_with_spin_orbit_per_eV_per_atom": 0.22, "dimensions_of_bonding": 3, "is_polar": true, "nearest_neighbours_Å": {"Ni–S": 2.19, "Hf–S": 2.47, "Pu–S": 2.76}, "neighbours": {"Ni": "4 S (1 at 2.19, 1 at 2.21 and 2 at 2.28 Å) and 2 Hf at 2.85 Å [NiS₄ tetrahedron, angles 102 to 114°]", "Pu1": "8 S at 2.77 to 3.14 Å", "Pu2": "8 S at 2.76 to 3.23 Å", "Hf": "6 S at 2.47 to 2.63 Å and 2 Ni at 2.85 Å [HfS₆ octahedron, angles 83 to 96°]", "S1": "1 Ni at 2.19 Å and 4 Pu (2 at 2.76 and 2 at 2.77 Å)", "S2": "1 Hf at 2.63 Å and 4 Pu (2 at 2.86 and 2 at 2.88 Å)", "S3": "2 Hf at 2.61 Å (91° apart) and 3 Pu (1 at 3.00 and 2 at 3.07 Å)", "S4": "1 Ni at 2.21 Å, 2 Hf at 2.59 Å and 3 Pu (2 at 2.95 and 1 at 3.23 Å)", "S5": "2 Ni at 2.28 Å, 1 Hf at 2.47 Å and 2 Pu at 2.90 and 3.14 Å"}, "shortest_distances_of_other_pairs_Å": {"Ni–Pu": 3.31, "Ni–Ni": 3.73, "Pu–Pu": 3.73, "Hf–Hf": 3.73, "Pu–Hf": 3.83}, "lowest_mixture_of_other_formulas": [{"formula": "Pu2HfS5", "space_group": "Pnma", "share_of_atoms": 0.889, "formation_energy_eV_per_atom": -2.037, "structure_is_by_analogy": true}, {"formula": "Ni", "share_of_atoms": 0.111}], "energy_above_that_mixture_meV_per_atom": 10}, "notes_on_the_results": {"notes": ["The states at the Fermi level are averaged over about 0.1 eV. Its bands overlap so little that this average may be what gives it most of them, so they and the Sommerfeld coefficient are only rough.", "Through its 4 S, Ni shares edges with 4 Pu and 2 Hf, and corners with 2 Ni (Ni–S–Ni 110°) and 3 Pu. Through its 8 S, Pu1 shares faces with 3 Pu, edges with 2 Ni, 3 Pu and 3 Hf, and corners with 2 Ni, 4 Pu and 3 Hf. Through its 8 S, Pu2 shares faces with 3 Pu, edges with 2 Ni, 3 Pu and 3 Hf, and corners with 1 Ni, 4 Pu and 3 Hf. Through its 6 S, Hf shares edges with 2 Ni, 6 Pu and 2 Hf, and corners with 6 Pu.", "The formation energy is relative to ferromagnetic fcc Ni, distorted δ-Pu (not its usual form, antiferromagnetic in r²SCAN, unlike the real metal), hcp Hf and orthorhombic S₈.", "The magnetic order is undecided, since the lowest states are too close to rank with confidence.", "Any gap is under 0.05 eV, as the valence and conduction bands touch or nearly do. DFT can miss strong correlation in the 5f bands of plutonium, so the real states at the Fermi level may be quite different.", "With spin–orbit coupling it has no gap, as the valence and conduction bands, of both spins together, overlap by at least 0.05 eV.", "Its bands, in r²SCAN, touch or overlap only slightly, and that functional can close a real gap."]}, "run_times": {"relaxation_and_ground_state": ["The learned potential PET-OMat, first guess at the structure, which DFT may not use (18 atoms): 9 s on 4 vCPUs (AMD EPYC).", "r²SCAN single point, 20 runs (spin-polarised): from 35 s (18 atoms, 120 k-points, light settings) to 9.6 min (36 atoms, 162 k-points) on 16 vCPUs, summing to 89 min.", "r²SCAN relaxation (18 atoms, 120 k-points, spin-polarised, 7 steps): 4.9 min on 16 vCPUs (AMD EPYC).", "r²SCAN single point with band energies, 6 runs (18 atoms, 324 k-points, spin-polarised): from 2.6 min (bands at 11 k-points) to 14 min (bands at 135 k-points) on 16 vCPUs, summing to 50 min.", "r²SCAN single point with density of states (18 atoms, 81 k-points, 648-point k-mesh for the density of states, spin-polarised): 86 s on 16 vCPUs (AMD EPYC).", "r²SCAN+SOC single point with density of states (18 atoms, 81 k-points, 648-point k-mesh for the density of states): 26 min on 16 vCPUs (Intel Xeon).", "r²SCAN+SOC single point with band energies (18 atoms, 81 k-points, bands at 12 k-points): 17 min on 16 vCPUs (Intel Xeon).", "Together these used 50 vCPU-hours."]}}